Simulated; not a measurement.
{"formula": "Sr4Ru3O10", "space_group": "Cmce", "property": "plasma frequency and Fermi velocity", "method": {"name": "r²SCAN", "program": "The DFT code and BoltzTraP2 26.3.1", "known_error": "In our tests on 28 metals, its plasma frequencies missed the measured ones by 13% in the median and were mostly too high, most of all in the magnets Fe and FeSn, at 1.7 and 2.6 times the measured."}, "notes": ["BoltzTraP2 interpolated the bands from 1584 irreducible k-points. The sums over the Fermi surface are at 300 K, without spin–orbit coupling. The plasma frequency is Drude's, unscreened. All electrons are taken to have one mean free path λ, which isn't calculated. Correlations that make electrons heavier are left out.", "These are the figures of the magnetic order that is given, and can change much with that order.", "The remaining notes are on the crystal's structure and ground state.", "Without a U, r²SCAN can turn an insulating oxide or halide with moments into a metal.", "r²SCAN can give a metal moments that are too large, or that the real one lacks, and can choose the wrong order."], "caution": "Some of these results are doubtful; see the notes after them.", "structure": {"cell": {"a": 28.708, "b": 5.509, "c": 5.509}, "sites": [["Sr", "8d", 0.2961, 0, 0], ["Sr", "8d", 0.4303, 0, 0], ["Ru", "4a", 0, 0, 0], ["Ru", "8d", 0.1401, 0, 0], ["O", "8d", 0.0686, 0, 0], ["O", "8d", 0.2104, 0, 0], ["O", "8f", 0, 0.2031, 0.2969], ["O", "16g", 0.1389, 0.2145, 0.7146]], "relaxed_in": "r²SCAN", "starting_structure": "a measured one from the Crystallography Open Database"}, "values": {"plasma_frequency_eV": 2.09, "rms_fermi_velocity_1e5_m_per_s": 3.78, "resistivity_times_mean_free_path_1e-16_ohm_m2": 46.1, "lowest_plasma_frequency_eV": null, "highest_plasma_frequency_eV": 2.55, "resistivity_times_mean_free_path_along_best_axis_1e-16_ohm_m2": 31.2, "resistivity_times_mean_free_path_along_worst_axis_1e-16_ohm_m2": null, "spin_polarisation_of_current_percent": -100}, "ground_state": {"method": "r²SCAN", "program": "dft", "energy_above_hull_meV_per_atom": 0, "magnetic_order": "ferromagnetic", "kind_of_order_is_decided_in_this_method": false}, "notes_on_the_results": {"notes": ["The plasma frequency is 2.55 eV along c, 2.52 along b and 0.43 along a, with a root mean square of 2.09.", "The resistivity times λ is 31.2 × 10⁻¹⁶ Ω m² along c, 31.7 along b and 690 along a, with a harmonic mean of 46.1.", "The mean plasma frequency is 0.00 eV for the majority spin and 2.09 eV for the minority spin, which add in squares. In these sums the two spins have 0.00 and 0.15 states per eV and atom. With one relaxation time, the current's spin polarisation is 100%, in favour of the minority spin.", "The figures for the poorest direction aren't settled, since a plasma frequency differs by 0.14 eV between the two densest k-meshes that were used.", "A check of the slopes at some points suggests that the interpolation makes the plasma frequency about 5% too low.", "The remaining notes are on the crystal's structure and ground state.", "The magnetic order is undecided, since the lowest states are too close to rank with confidence.", "The ground state leaves out spin–orbit coupling, which is strong on Ru, and can change or remove the moments, and with them the order and any gap."]}, "run_times": {"this_property": ["r²SCAN single point with band energies, 19 runs (34 atoms, 480 k-points, spin-polarised): from 2.0 min (bands at 50 k-points) to 26 min (bands at 301 k-points) on 16 vCPUs, summing to 1.8 h.", "BoltzTraP2, band interpolation and Boltzmann transport, 5 runs (34 atoms): from 3 s (18 bands, 50 irreducible k-points) to 17 s (20 bands, 1,584 irreducible k-points) on 4 vCPUs (Intel Xeon), summing to 32 s.", "Together these used 29 vCPU-hours."]}}